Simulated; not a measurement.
{"material": "amorphous Sn₀.₈Zr₀.₂O₂ on 4H-SiC", "family": "amorphous insulators on GaN and silicon carbide", "design": {"channel": "4H-SiC", "host": "Sn", "guest": "Zr", "share": 0.2, "nitrogen": 0}, "what": "one cell of amorphous Sn₀.₈Zr₀.₂O₂", "formula": "Sn28Zr7O70", "method": "Quenched from the melt with the learned potential PET-MAD, which also gave the vibrations, and relaxed with its cell in r²SCAN (our DFT code). The gap with vibrations is from one snapshot, so its difference from the gap at rest is noisy. A gap is at Γ. It passes over one filled level for every 20 anions, and up to as many empty ones that are spread over fewer than ten atoms. The optical permittivity is from r²SCAN in VASP.", "check_against_measurements": {"summary": "Barriers for holes were compared with 18 photoemission values from three groups, mostly of simple oxides on GaN. A change of insulator within one group's values was 0.63 eV off, against 1.03 eV for predicting no change, but among the metal oxides alone it was hardly better than predicting no change. Barriers for electrons failed the same check (1.6 eV off, no better than no change), and oxynitrides, the interface's own dipole and the other properties are unchecked.", "properties": {"barrier for holes": {"bar": "missed, with an error in a change of 0.63 eV, where 0.5 was allowed and predicting no change gives 1.03", "least_change_taken_as_resolved": "0.65 eV"}}, "failed": {"barrier for electrons": "an error in a change of 1.63 eV, against a bar of 0.50 and 1.60 for predicting no change"}}, "known_limit": "Against 12 measured cases on GaN and SiC, ten of this method's conduction edges were within about 0.8 eV, as often high as low. MgO's was about 3 eV too low, and that of an oxide of Al and Ti 1.5 eV too high. So a change in the barrier for electrons between insulators was no better than predicting none.", "caveats": ["By our own rule, a cell is partly crystallised if its cations' strongest Bragg peak is over half a perfect crystal's. Glassy ones have 0.15 to 0.4 of it, and some lie between.", "The hybrid's gaps of these glasses can miss those of real films by about 2 eV either way. Silica's is 9.9 eV against a measured 8.9 (Afanas'ev and Stesmans, 2000), and MgO's barriers on GaN are 2.3 eV for holes and 0.1 for electrons, against a measured 1.2 and 2.8 (Supardan and colleagues, 2019)."], "quench_ps": 14.7, "partly_crystallised": false, "density_g_cm3": 5.745, "optical_permittivity_zz": 3.959, "gap_ev": {"r2scan": 2.196, "hse06": 3.262, "dielectric_dependent_pbe0": 4.029, "dielectric_dependent_pbe0_with_vibrations": 3.688}, "cations": {"Sn": {"anions_around": 5.571, "median_bond_angstrom": 2.055}, "Zr": {"anions_around": 6.571, "median_bond_angstrom": 2.19}}, "largest_force_left_ev_angstrom": 0.029, "structure_from_learned_potential": {"lattice_angstrom": [[11.389, 0.0, 0.0], [0.0, 11.389, 0.0], [0.0, 0.0, 11.389]], "sites_fractional": [["O", 0.712, 0.8808, 0.3101], ["O", 0.8275, 0.6435, 0.7642], ["O", 0.0095, 0.3785, 0.9381], ["O", 0.3358, 0.9128, 0.5669], ["O", 0.5435, 0.4758, 0.0196], ["O", 0.3921, 0.5925, 0.2046], ["Sn", 0.2311, 0.5879, 0.5537], ["Sn", 0.4288, 0.3354, 0.059], ["Sn", 0.8645, 0.7701, 0.6541], ["Sn", 0.151, 0.0305, 0.1181], ["Sn", 0.1659, 0.1804, 0.4813], ["Sn", 0.4068, 0.1087, 0.2525], ["Sn", 0.6002, 0.8312, 0.1592], ["O", 0.7242, 0.8675, 0.588], ["O", 0.9199, 0.2704, 0.3557], ["O", 0.1578, 0.9656, 0.7784], ["Sn", 0.8063, 0.5801, 0.2031], ["O", 0.304, 0.4664, 0.0142], ["O", 0.1858, 0.3127, 0.3759], ["Sn", 0.195, 0.8489, 0.6434], ["O", 0.4063, 0.6042, 0.856], ["O", 0.6909, 0.3327, 0.4987], ["Zr", 0.6294, 0.3691, 0.3101], ["Sn", 0.7062, 0.9981, 0.7119], ["O", 0.1357, 0.4529, 0.1859], ["O", 0.6661, 0.3369, 0.8186], ["O", 0.1211, 0.5426, 0.3998], ["O", 0.3752, 0.1049, 0.8422], ["O", 0.4264, 0.3333, 0.8746], ["O", 0.1187, 0.7401, 0.2814], ["Zr", 0.4891, 0.6655, 0.7074], ["Sn", 0.756, 0.4793, 0.7609], ["O", 0.7064, 0.8953, 0.0286], ["Sn", 0.4919, 0.6055, 0.3603], ["O", 0.8747, 0.3899, 0.6736], ["O", 0.8184, 0.8836, 0.7922], ["O", 0.5364, 0.6951, 0.5263], ["O", 0.9557, 0.5911, 0.0926], ["Sn", 0.0418, 0.3933, 0.3261], ["O", 0.0295, 0.2604, 0.5741], ["O", 0.0236, 0.8148, 0.7155], ["O", 0.1178, 0.8887, 0.0109], ["O", 0.5172, 0.7725, 0.3093], ["Sn", 0.9922, 0.2072, 0.9745], ["O", 0.1466, 0.5249, 0.8444], ["O", 0.3381, 0.2078, 0.1298], ["O", 0.9115, 0.5159, 0.3349], ["Sn", 0.7524, 0.067, 0.0168], ["O", 0.482, 0.7709, 0.0453], ["O", 0.6087, 0.7362, 0.8082], ["Sn", 0.5357, 0.3892, 0.5868], ["O", 0.1219, 0.4811, 0.6238], ["O", 0.7861, 0.092, 0.1887], ["Zr", 0.7511, 0.7274, 0.9262], ["O", 0.892, 0.7327, 0.2554], ["O", 0.5662, 0.1951, 0.316], ["O", 0.22, 0.3138, 0.769], ["O", 0.6594, 0.56, 0.3169], ["O", 0.9218, 0.779, 0.9631], ["O", 0.536, 0.0271, 0.6953], ["Sn", 0.2105, 0.1377, 0.8006], ["O", 0.5777, 0.2323, 0.0161], ["O", 0.6637, 0.0738, 0.8675], ["O", 0.4956, 0.4416, 0.4286], ["O", 0.9211, 0.0391, 0.9548], ["O", 0.283, 0.9897, 0.216], ["Sn", 0.6935, 0.3719, 0.9981], ["Sn", 0.224, 0.6015, 0.2532], ["Sn", 0.0067, 0.9077, 0.8707], ["Zr", 0.0219, 0.7703, 0.1246], ["O", 0.0337, 0.1933, 0.7974], ["O", 0.253, 0.1281, 0.6239], ["Sn", 0.4199, 0.0666, 0.5662], ["Zr", 0.5227, 0.1869, 0.8242], ["O", 0.8165, 0.2363, 0.9957], ["Sn", 0.9951, 0.6775, 0.3956], ["O", 0.7967, 0.1301, 0.6532], ["Sn", 0.3111, 0.4552, 0.8204], ["O", 0.7475, 0.4099, 0.1663], ["O", 0.3462, 0.1353, 0.4186], ["O", 0.5441, 0.0022, 0.1958], ["Sn", 0.1007, 0.5103, 0.0168], ["O", 0.1591, 0.1333, 0.9737], ["O", 0.3827, 0.4938, 0.6499], ["Sn", 0.4303, 0.6093, 0.0313], ["O", 0.8118, 0.0916, 0.4195], ["O", 0.0073, 0.9486, 0.1984], ["O", 0.1776, 0.6606, 0.0816], ["O", 0.8624, 0.6949, 0.5025], ["O", 0.0352, 0.1749, 0.1542], ["O", 0.1204, 0.7335, 0.5257], ["Zr", 0.0503, 0.3725, 0.7359], ["O", 0.6096, 0.5248, 0.6735], ["O", 0.0676, 0.0588, 0.411], ["O", 0.494, 0.3809, 0.2161], ["Sn", 0.6697, 0.0557, 0.321], ["Sn", 0.6153, 0.8313, 0.4512], ["Sn", 0.9437, 0.0943, 0.2905], ["O", 0.761, 0.5271, 0.9315], ["O", 0.3008, 0.7066, 0.6729], ["O", 0.3241, 0.6232, 0.4102], ["O", 0.7032, 0.6839, 0.0994], ["O", 0.5533, 0.9965, 0.4551], ["O", 0.4846, 0.2354, 0.6426], ["Zr", 0.8501, 0.2436, 0.5385]]}, "structure_after_r2scan": {"lattice_angstrom": [[11.121, -0.013, -0.031], [-0.013, 11.51, -0.287], [-0.031, -0.287, 11.483]], "sites_fractional": [["O", 0.7121, 0.8833, 0.3107], ["O", 0.8203, 0.6434, 0.7679], ["O", 0.0103, 0.3784, 0.9427], ["O", 0.3431, 0.9082, 0.5758], ["O", 0.539, 0.4742, 0.024], ["O", 0.3966, 0.5833, 0.2098], ["Sn", 0.2265, 0.5857, 0.556], ["Sn", 0.4249, 0.3333, 0.0577], ["Sn", 0.872, 0.7598, 0.6598], ["Sn", 0.1523, 0.0365, 0.1086], ["Sn", 0.1681, 0.1858, 0.4787], ["Sn", 0.4048, 0.1171, 0.2531], ["Sn", 0.5948, 0.8316, 0.1638], ["O", 0.736, 0.8668, 0.5865], ["O", 0.9153, 0.2761, 0.3535], ["O", 0.1418, 0.971, 0.769], ["Sn", 0.8067, 0.5837, 0.1991], ["O", 0.2984, 0.4618, 0.0133], ["O", 0.1875, 0.3155, 0.3776], ["Sn", 0.1978, 0.8464, 0.6477], ["O", 0.4101, 0.5977, 0.8578], ["O", 0.6896, 0.3331, 0.4976], ["Zr", 0.6372, 0.3702, 0.3086], ["Sn", 0.7185, 0.0006, 0.7081], ["O", 0.1368, 0.4545, 0.187], ["O", 0.6667, 0.3354, 0.8201], ["O", 0.1209, 0.5428, 0.4025], ["O", 0.3723, 0.1025, 0.8295], ["O", 0.4211, 0.3281, 0.8745], ["O", 0.1208, 0.739, 0.2854], ["Zr", 0.4888, 0.6647, 0.709], ["Sn", 0.7505, 0.4787, 0.7647], ["O", 0.698, 0.8948, 0.0294], ["Sn", 0.4964, 0.6066, 0.3664], ["O", 0.8708, 0.39, 0.6755], ["O", 0.8339, 0.8891, 0.7863], ["O", 0.5445, 0.698, 0.531], ["O", 0.9598, 0.5981, 0.0901], ["Sn", 0.0425, 0.3937, 0.3227], ["O", 0.031, 0.2629, 0.5746], ["O", 0.0369, 0.7838, 0.7332], ["O", 0.1268, 0.8854, 0.007], ["O", 0.517, 0.7698, 0.3144], ["Sn", 0.9908, 0.2088, 0.9712], ["O", 0.1458, 0.5216, 0.8474], ["O", 0.334, 0.2087, 0.1301], ["O", 0.913, 0.5186, 0.3255], ["Sn", 0.7508, 0.0641, 0.0173], ["O", 0.4708, 0.7679, 0.0532], ["O", 0.6057, 0.7421, 0.8111], ["Sn", 0.5291, 0.385, 0.5792], ["O", 0.1102, 0.4886, 0.6265], ["O", 0.781, 0.0927, 0.1889], ["Zr", 0.7468, 0.7265, 0.9327], ["O", 0.8929, 0.7361, 0.2587], ["O", 0.5665, 0.1969, 0.3201], ["O", 0.2195, 0.3128, 0.7546], ["O", 0.6634, 0.5595, 0.317], ["O", 0.9178, 0.7824, 0.9704], ["O", 0.5451, 0.0352, 0.6894], ["Sn", 0.204, 0.1401, 0.7923], ["O", 0.5742, 0.2305, 0.0094], ["O", 0.6681, 0.0706, 0.8652], ["O", 0.4984, 0.4439, 0.4255], ["O", 0.9238, 0.038, 0.9574], ["O", 0.2807, 0.9973, 0.212], ["Sn", 0.6922, 0.3718, 0.9971], ["Sn", 0.2271, 0.6016, 0.2599], ["Sn", 0.0077, 0.9005, 0.8737], ["Zr", 0.0289, 0.7741, 0.127], ["O", 0.0273, 0.1992, 0.7958], ["O", 0.2452, 0.1198, 0.6178], ["Sn", 0.4184, 0.065, 0.5666], ["Zr", 0.5246, 0.1848, 0.8196], ["O", 0.814, 0.2339, 0.9997], ["Sn", 0.9932, 0.6778, 0.3945], ["O", 0.7986, 0.1352, 0.6502], ["Sn", 0.3131, 0.4515, 0.8162], ["O", 0.7516, 0.4131, 0.1619], ["O", 0.347, 0.1361, 0.4211], ["O", 0.5381, 0.0006, 0.1996], ["Sn", 0.1057, 0.5103, 0.0197], ["O", 0.1596, 0.1339, 0.9669], ["O", 0.3761, 0.4897, 0.6445], ["Sn", 0.4205, 0.6068, 0.0356], ["O", 0.815, 0.0951, 0.4165], ["O", 0.0079, 0.9515, 0.1905], ["O", 0.1914, 0.6598, 0.0862], ["O", 0.8636, 0.682, 0.5083], ["O", 0.0356, 0.1785, 0.1511], ["O", 0.1198, 0.7375, 0.5255], ["Zr", 0.0475, 0.3782, 0.7386], ["O", 0.6043, 0.519, 0.6748], ["O", 0.0706, 0.0669, 0.3981], ["O", 0.501, 0.372, 0.2133], ["Sn", 0.667, 0.0554, 0.324], ["Sn", 0.6188, 0.8337, 0.4535], ["Sn", 0.9434, 0.0998, 0.2834], ["O", 0.7576, 0.5292, 0.9341], ["O", 0.3022, 0.706, 0.6771], ["O", 0.3259, 0.6253, 0.4178], ["O", 0.6996, 0.6864, 0.1025], ["O", 0.5547, 0.9965, 0.4571], ["O", 0.4805, 0.2368, 0.64], ["Zr", 0.8498, 0.2446, 0.5372]]}, "run_times": ["r²SCAN and HSE06 on the channel's crystal in our DFT code (8 atoms): 8 s on 16 vCPUs (Intel Xeon).", "melt, quench and vibrations of the glass with PET-MAD, 6 runs (105 atoms): 1,659 to 2,196 s each on 4 vCPUs (AMD EPYC).", "r²SCAN relaxation of the glass in our DFT code, 6 runs (105 atoms): 96 to 334 s each on 16 vCPUs (AMD EPYC, Intel Xeon).", "levels of the glass in our DFT code, once with HSE06 and twice with dielectric-dependent PBE0, 6 runs (105 atoms): 301 to 720 s each on 16 vCPUs (AMD EPYC, Intel Xeon).", "melt and quench of the insulator on the channel with PET-MAD, 10 runs (285 atoms): 817 to 1,565 s each on 16 vCPUs (AMD EPYC, Intel Xeon).", "r²SCAN relaxation of the stack in our DFT code, 10 runs (381 atoms): 225 to 1,182 s each on 16 vCPUs (Intel Xeon)."]}